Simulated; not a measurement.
{"formula": "MgSnP2", "space_group": "I-42d", "property": "point defect", "of": {"defect": "Sn on Mg's site"}, "method": {"name": "HSE06 supercell at one k-point, with the atoms held where r²SCAN left them after a search in PBEsol, and corrected for its size", "program": "VASP 6.6.1, with our DFT code for the band gap and the permittivities, and pydefect 0.10.1 for the correction", "known_error": "This sort of defect wasn't checked systematically, but donors' levels deeper than 0.1 eV were 0.3 eV from measured ones on average, and anion vacancies' 0.5 eV."}, "notes": ["Charges from +2 to −4 were calculated, in a supercell of 48 atoms whose images lie 11.0 Å apart. There, at one mean-value k-point, away from Γ, VASP relaxed 27 defect structures with PBEsol, and then, with r²SCAN, the best at each charge that the defect held. A relaxation stops, often at its first step in the second functional, once it is predicted to gain under 4 meV more in the first or 8 meV in the second, and that gain is counted. One that runs out of steps may have up to 50 meV left. The size correction (after Kumagai and Oba) uses a static permittivity of 10.4 to 11.1 by axis.", "VASP then ran HSE06 on six of the defect's structures and on the perfect cell, with the atoms held. Those are the states that were stable in r²SCAN or might become so, and the hybrid hasn't tested any other charge. The valence-band top is the perfect cell's highest level, moved by r²SCAN's step from its k-point to the true top, and the gap of 2.1 eV is HSE06's by our DFT code. These values leave out spin–orbit coupling, which hardly changes the ground state's gap.", "Only the nearest neighbours are listed, so longer bonds may be left out.", "The remaining notes are on the crystal's structure and ground state.", "The gap in r²SCAN is typically 20 to 30% too narrow, by our tests."], "caution": "Some of these results are doubtful; see the notes after them.", "structure": {"cell": {"a": 5.901, "c": 11.496}, "sites": [["Mg", "4a", 0, 0, 0], ["Sn", "4b", 0, 0, 0.5], ["P", "8d", 0.2537, 0.25, 0.125]], "relaxed_in": "r²SCAN", "starting_structure": "a calculated one from the Materials Project"}, "values": {"host_band_gap_eV": 2.09, "stable_charges": [2, 1, 0], "transition_levels": [{"charges": "+2/+1", "above_valence_band_eV": 1.46, "below_conduction_band_eV": 0.63}, {"charges": "+1/0", "above_valence_band_eV": 1.68, "below_conduction_band_eV": 0.42}]}, "ground_state": {"method": "r²SCAN", "program": "our DFT code", "energy_above_hull_meV_per_atom": 0, "magnetic_order": "none"}, "notes_on_the_results": {"notes": ["As the Fermi level rises through the gap, the defect's charge goes from +2 to +1, then 0. (+2/+1) lies 1.46 eV above the valence-band top and 0.63 eV below the conduction-band bottom. (+1/0) lies 1.68 eV above the valence-band top and 0.42 eV below the conduction-band bottom. No negative state was found to be stable in the gap (though the crossing (0/−2) lies only 0.09 eV inside the conduction band).", "Counting from the valence-band top, the study from r²SCAN's energies, in the same gap, has (+2/+1) at 1.22 eV; (+1/0) unsettled at 1.83 eV. That study's energy at a charge of +1 isn't plain r²SCAN's, whose self-interaction tends to spread a carrier. The trapped electron's energy is taken from its orbital, as calculated in the same structure without that carrier. Not all of that study's levels are settled.", "At a charge of +2, it has 4 P at 2.56 Å, where Mg had 4 P at 2.55 Å. At a charge of +1, with one unpaired electron and 60% of the atoms' spin on one Sn and two P, it has 4 P at 2.62 to 2.65 Å, where Mg had 4 P at 2.55 Å. At a charge of 0, it has 4 P at 2.66 to 2.74 Å, where Mg had 4 P at 2.55 Å, and lies 0.5 Å off the site.", "With self-interaction taken out, the study in r²SCAN traps an electron 0.88 eV from the conduction-band bottom, at a charge of +1. Methods can differ by half an eV or more on such a carrier, even on one structure.", "At a charge of −4 at least one starting structure didn't settle, or rearranged the whole cell, and is left out.", "The charge +1 is stable by only 0.11 eV, which is within this method's error, so it may not be stable at all."]}, "run_times": {"this_property": ["Our DFT code, r²SCAN single point (8 atoms, 75 k-points): 9 s on 4 vCPUs (Intel Xeon Platinum 8488C).", "Our DFT code, HSE06 single point with band energies (8 atoms, 75 k-points, bands at 3 k-points): 26 s on 16 vCPUs (AMD EPYC).", "Our DFT code, r²SCAN single point with band energies (8 atoms, 5×5×5 k-mesh, bands at 4 k-points): 4 s on 4 vCPUs (AMD EPYC 9R45).", "Our DFT code, r²SCAN DFPT Γ-point phonons, permittivity and Born charges with their ground state (8 atoms, 75 k-points, 7×7×7 k-mesh for the density and further k-points of its own for the field's response): 73 s on 4 vCPUs (Intel Xeon 6975P-C).", "pydefect, finite-size charge corrections, 37 runs: 2 to 3 s each on 4 vCPUs, summing to 77 s.", "Its runs, timed or not, include those on the perfect crystal, and the semilocal search for the defect's structures."]}}